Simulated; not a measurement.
{"formula": "Ti3Ru4Al", "space_group": "Pmmm", "property": "Bader charges", "method": {"name": "r²SCAN, with Bader's analysis of the density", "program": "our DFT code", "known_error": "In our tests on over 100 crystals, our DFT code's and VASP's mean charges of an element differed by 0.01 e in the median, and by about 0.3 e at most, in perchlorates, where our DFT code's match a calculation with all the electrons."}, "notes": ["Sites are numbered by element in the order of the structure's list, and are given only where an element's atoms differ by 0.05 e or more.", "A Bader charge is not an oxidation state: in a salt it's usually smaller, and in an alloy it also counts how the atoms share the space.", "Our own script averages the atoms' charges, and gives any maximum of the density on a bond between two like atoms of a non-metal or metalloid to those atoms.", "Electrons between the atoms, as in an electride, count as an atom's unless the density has a maximum there."], "values": {"mean_charges_e": {"Ti": 1.45, "Ru": -1.56, "Al": 1.89}, "charges_of_unlike_sites_e": {"Ru1": -1.36, "Ru2": -1.79, "Ru3": -1.55}, "mean_basin_volumes_Å3": {"Ti": 9.0, "Ru": 20.1, "Al": 5.8}}, "structure": {"cell": {"a": 3.055, "b": 4.293, "c": 8.61}, "sites": [["Ti", "1a", 0, 0, 0], ["Ti", "2r", 0, 0.5, 0.2573], ["Ru", "1f", 0.5, 0.5, 0], ["Ru", "1h", 0.5, 0.5, 0.5], ["Ru", "2s", 0.5, 0, 0.2488], ["Al", "1c", 0, 0, 0.5]], "relaxed_in": "r²SCAN", "starting_structure": "a calculated one from the Alexandria database"}, "ground_state": {"method": "r²SCAN", "program": "our DFT code", "energy_above_hull_meV_per_atom": 15, "magnetic_order": "none"}, "notes_on_the_results": {"notes": ["The remaining notes are on the crystal's structure and ground state.", "The crystal lies 15 meV per atom above another structure of this formula, one built by analogy with a form of Ru₄AlSi₃, in space group I4/mmm."]}, "run_times": {"this_property": ["Our DFT code, r²SCAN single point with Bader charges (8 atoms, 704 k-points): 30 s on 4 vCPUs (AMD EPYC)."]}}